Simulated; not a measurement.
{"material": "amorphous SiO₂/largely crystalline HfO₂ with an oxide layer of 50% Gd and 50% Ta", "family": "dipole layers between amorphous silica and largely crystalline hafnia", "design": {"dopant": "Gd", "codopant": "Ta", "share": 50}, "added_cations_1e14_per_cm2": {"Gd": 3.63, "Ta": 3.63}, "method": "Learned potentials made this structure. NEP89 quenched the two films, and PET-MAD relaxed them, and then, with every mass set to 25 u, melted the middle of the stack at 5000 K, held it at 3200 K for 4.5 ps, cooled it to 1400 K in 9 ps and then to 100 K, and relaxed it. r²SCAN in VASP at 420 eV (PAW, Γ point, dipole correction) then relaxed it for up to 12 steps, towards 0.12 eV/Å. Atoms tagged 0 stayed where the potentials put them, and those tagged 2 moved as one body. A threshold shift is the vacuum step of a blank, which is the same stack with a layer of HfO₂, less this stack's. The learned potential is poor for open 4f shells, so it melted Y in place of Gd, and only the DFT relaxation tells the two apart. There Gd is trivalent, with its 4f electrons held in the core, so their levels are left out of the gap. Our DFT code has no PAW file of Eu, Gd or Yb with 4f in the core, so VASP calculated these cells. The undoped ones are our DFT code's.", "check_against_measurements": "This method missed its check: for six elements, differences between mean shifts were 0.32 V off, where 0.25 was allowed and predicting no change gives 0.44. That supports a large change's direction, and not its size. The other quantities are unchecked. Measured with Gd alone, in other stacks: about −0.35 V from a cap of unknown dose, though +0.11 V without the gate's silicon overlayer (Caraveo-Frescas et al., Applied Physics Letters, 2012).", "limits": "There is no silicon channel, gate metal or fixed charge, and the layer was put at the interface by hand. The potentials have no explicit long-range electrostatics. PET-MAD's energies favour large dipoles more than r²SCAN's do, so it probably exaggerates differences between layers. The slab's free faces can set its gap. The melt's height is fixed by an assumed volume for each oxide, which the added thickness mostly repeats.", "note": "This is one small glass. Its step scatters from glass to glass by 0.6 to 1.2 V, depending on the layer, so only the mean of many is a prediction. A state's shares are of its weight inside VASP's PAW spheres, and another division would give other shares.", "zero_of_the_shifts": "The blank only adds HfO₂ to HfO₂, which should shift nothing, yet its vacuum step lies 0.26 ± 0.05 V from that of the stack with no layer, for an unknown cause. So the zero of these shifts is unsure by about that much, and those from the blank were mostly more negative than the measured ones. This layer's mean shift is negative from the blank and positive from the stack with no layer, so the calculation doesn't show which way it moves a threshold.", "threshold_shift_of_all_cells_V": {"mean": -0.164, "standard_error": 0.07, "cells": 128, "mean_from_the_stack_with_no_layer": 0.1}, "r2SCAN": {"vacuum_step_hafnia_less_silica_eV": -0.291, "slab_gap_eV": 3.868, "highest_filled_state_shares": {"O": 0.9, "Si": 0.0, "Hf": 0.05, "Gd": 0.04, "Ta": 0.02}, "lowest_empty_state_shares": {"O": 0.14, "Si": 0.0, "Hf": 0.12, "Gd": 0.02, "Ta": 0.73}, "threshold_shift_V": -1.538, "largest_force_left_eV_per_angstrom": 0.103, "dopants": {"Gd": {"effective_coordination_number": 4.48, "oxygen_bond_angstrom": 2.246, "share_of_its_oxygens_on_Si": 0.4, "share_of_its_oxygens_on_Hf": 0.55}, "Ta": {"effective_coordination_number": 4.79, "oxygen_bond_angstrom": 1.921, "share_of_its_oxygens_on_Si": 0.32, "share_of_its_oxygens_on_Hf": 0.53}}, "Si_O_Si_bridges": 41, "oxygens_on_one_Si": 14, "O_O_bonds": 0}, "structure_from_the_learned_potentials": {"cell_angstrom": [10.5, 10.5, 30.0], "elements": "O O Si O O Si O O O O Si Si O Si O O Si Si Si O Si O O O Si Si O O O O Si Si O O O O Si O O O O O Si O Si Si O Si O O O O Si O O O O O O O O Si O Si Si Si O O Si O O O O O Hf O O O O O O Hf Hf Hf Hf O Hf Hf O O O O O O O Hf O Hf O O O O O O Hf O Hf Hf O O Hf O Hf O O O O O Hf Hf Hf O O Hf O O O Hf O O O Hf Hf O O Hf O O O O Hf Hf O O O O Gd O O O O Ta Gd Ta O O O O O O O Ta Gd Ta O O Gd O", "tags": "100111001101111001110010100101000110100000010100001100010110011111110101211221212111122111112222212112211222112221221111111122221112212212112222111111111111111111111111", "positions_angstrom": [[2.083, 9.267, 16.336], [4.109, 6.675, 7.625], [1.584, 4.051, 8.148], [0.787, 2.739, 11.75], [7.601, 5.756, 10.988], [2.085, 3.222, 10.939], [2.352, 7.379, 5.872], [8.678, 5.124, 7.765], [5.098, 0.962, 10.506], [8.924, 3.755, 9.888], [1.629, 8.667, 6.592], [0.311, 7.526, 10.999], [9.386, 1.929, 13.214], [1.816, 8.804, 9.768], [8.84, 9.817, 13.107], [1.655, 8.47, 8.218], [7.398, 9.168, 8.681], [3.499, 6.043, 15.648], [10.338, 3.218, 12.998], [6.312, 8.601, 15.733], [3.836, 0.393, 6.45], [2.869, 3.189, 7.68], [2.338, 1.575, 15.508], [0.127, 3.354, 7.984], [5.226, 8.519, 14.571], [7.943, 5.652, 6.401], [7.91, 9.407, 5.581], [0.239, 9.003, 10.257], [6.96, 10.434, 7.761], [5.244, 5.403, 11.796], [5.672, 6.67, 8.044], [6.789, 10.482, 6.14], [5.194, 10.15, 5.9], [2.967, 9.871, 10.081], [4.145, 7.28, 14.824], [5.534, 3.272, 6.806], [10.15, 8.938, 13.641], [0.074, 8.82, 6.104], [6.182, 8.06, 8.74], [6.534, 6.389, 6.713], [7.602, 4.289, 5.529], [2.514, 9.981, 6.198], [3.943, 3.288, 6.45], [6.315, 3.31, 10.659], [9.007, 8.393, 6.307], [8.204, 0.875, 13.387], [3.984, 0.674, 8.055], [2.973, 6.073, 6.619], [8.116, 2.613, 7.432], [3.692, 1.853, 5.696], [9.449, 4.465, 12.36], [1.733, 4.274, 9.754], [9.042, 3.619, 8.279], [3.614, 4.779, 5.796], [7.008, 1.477, 5.496], [5.931, 8.363, 13.117], [8.846, 6.849, 5.754], [2.742, 1.941, 10.182], [5.079, 2.507, 12.8], [8.65, 8.45, 7.905], [5.913, 5.393, 9.013], [3.712, 0.766, 9.663], [3.037, 3.947, 12.007], [9.085, 5.005, 10.91], [5.922, 1.94, 11.512], [6.203, 4.934, 10.562], [9.884, 8.067, 14.941], [7.147, 1.106, 12.153], [7.038, 2.917, 6.266], [7.697, 9.423, 10.216], [1.665, 5.462, 7.37], [7.643, 0.839, 14.856], [0.324, 5.956, 24.498], [9.825, 9.247, 17.196], [2.476, 4.142, 20.173], [7.964, 7.698, 22.489], [5.244, 0.702, 22.684], [1.37, 9.392, 20.568], [8.009, 2.446, 24.444], [6.863, 6.012, 17.271], [0.319, 2.456, 24.503], [7.649, 7.782, 20.473], [2.412, 7.641, 20.281], [0.648, 7.721, 16.6], [5.235, 6.264, 18.76], [0.317, 9.459, 24.504], [6.717, 4.197, 24.071], [10.175, 5.884, 19.108], [8.942, 7.718, 19.027], [6.259, 0.493, 18.754], [1.289, 5.942, 20.462], [1.019, 7.738, 18.665], [7.964, 4.195, 22.486], [8.009, 9.442, 24.45], [5.244, 4.202, 22.681], [1.466, 7.708, 24.075], [10.494, 0.704, 22.687], [2.384, 0.745, 20.375], [2.714, 7.713, 22.488], [9.045, 2.388, 20.86], [9.051, 9.547, 20.823], [7.964, 0.694, 22.491], [5.244, 7.705, 22.683], [6.345, 8.104, 18.702], [5.001, 2.373, 18.928], [10.492, 7.707, 22.688], [4.128, 2.453, 22.97], [6.715, 7.698, 24.074], [6.444, 9.51, 20.77], [9.018, 5.959, 20.869], [1.464, 0.707, 24.078], [8.014, 5.942, 24.444], [9.38, 2.451, 22.973], [3.856, 2.425, 20.812], [5.568, 2.45, 24.498], [2.76, 9.458, 24.449], [5.936, 4.283, 18.825], [1.293, 2.525, 20.597], [7.506, 4.271, 20.382], [10.293, 9.556, 19.132], [10.292, 2.486, 19.133], [3.885, 7.965, 18.819], [3.841, 5.873, 20.419], [7.653, 0.769, 20.409], [2.715, 4.205, 22.485], [2.765, 5.957, 24.439], [2.762, 2.46, 24.447], [9.382, 5.951, 22.972], [4.192, 9.853, 14.477], [5.843, 4.547, 14.587], [0.924, 4.235, 18.63], [9.378, 9.454, 22.976], [6.713, 0.697, 24.076], [0.939, 0.729, 18.924], [5.571, 5.951, 24.495], [4.132, 5.954, 22.967], [8.888, 4.186, 18.985], [10.494, 4.202, 22.687], [10.192, 2.379, 17.081], [6.511, 6.116, 20.417], [1.469, 4.204, 24.073], [4.127, 9.454, 22.974], [5.567, 9.45, 24.502], [2.715, 0.711, 22.492], [5.878, 2.538, 17.007], [1.01, 9.826, 13.716], [1.314, 3.51, 16.277], [1.982, 6.238, 16.148], [8.011, 3.754, 16.098], [3.347, 3.427, 18.505], [10.044, 6.227, 10.42], [6.357, 4.338, 16.457], [8.102, 1.658, 16.747], [5.07, 9.54, 19.352], [3.3, 4.773, 14.59], [10.079, 7.777, 12.436], [1.935, 7.447, 10.746], [3.881, 9.454, 20.88], [4.414, 5.563, 16.898], [0.532, 3.687, 14.327], [3.801, 0.51, 18.882], [4.524, 4.279, 13.19], [7.983, 7.839, 16.9], [2.44, 10.357, 14.954], [6.511, 2.455, 20.428], [8.873, 0.808, 18.809], [7.577, 8.223, 11.896], [9.843, 6.318, 17.11]]}, "structure_after_r2SCAN": {"cell_angstrom": [10.5, 10.5, 30.0], "elements": "O O Si O O Si O O O O Si Si O Si O O Si Si Si O Si O O O Si Si O O O O Si Si O O O O Si O O O O O Si O Si Si O Si O O O O Si O O O O O O O O Si O Si Si Si O O Si O O O O O Hf O O O O O O Hf Hf Hf Hf O Hf Hf O O O O O O O Hf O Hf O O O O O O Hf O Hf Hf O O Hf O Hf O O O O O Hf Hf Hf O O Hf O O O Hf O O O Hf Hf O O Hf O O O O Hf Hf O O O O Gd O O O O Ta Gd Ta O O O O O O O Ta Gd Ta O O Gd O", "tags": "100111001101111001110010100101000110100000010100001100010110011111110101211221212111122111112222212112211222112221221111111122221112212212112222111111111111111111111111", "positions_angstrom": [[1.894, 9.238, 16.222], [4.109, 6.675, 7.625], [1.584, 4.051, 8.148], [0.69, 2.733, 11.71], [7.556, 5.729, 10.987], [2.001, 3.166, 10.899], [2.352, 7.379, 5.872], [8.678, 5.124, 7.765], [4.993, 1.009, 10.523], [8.898, 3.735, 9.881], [1.629, 8.667, 6.592], [0.271, 7.492, 10.974], [9.324, 1.884, 13.205], [1.8, 8.773, 9.777], [8.729, 9.794, 12.979], [1.655, 8.47, 8.218], [7.398, 9.168, 8.681], [3.241, 6.101, 15.462], [10.259, 3.186, 12.985], [6.059, 8.55, 15.505], [3.836, 0.393, 6.45], [2.869, 3.189, 7.68], [2.17, 1.565, 15.481], [0.127, 3.354, 7.984], [4.978, 8.522, 14.34], [7.943, 5.652, 6.401], [7.91, 9.407, 5.581], [0.218, 8.976, 10.24], [6.96, 10.434, 7.761], [5.16, 5.428, 11.732], [5.672, 6.67, 8.044], [6.789, 10.482, 6.14], [5.194, 10.15, 5.9], [2.958, 9.83, 10.082], [3.884, 7.288, 14.562], [5.534, 3.272, 6.806], [10.019, 8.932, 13.554], [0.074, 8.82, 6.104], [6.182, 8.06, 8.74], [6.534, 6.389, 6.713], [7.602, 4.289, 5.529], [2.514, 9.981, 6.198], [3.943, 3.288, 6.45], [6.274, 3.31, 10.613], [9.007, 8.393, 6.307], [8.118, 0.844, 13.291], [3.984, 0.674, 8.055], [2.973, 6.073, 6.619], [8.116, 2.613, 7.432], [3.692, 1.853, 5.696], [9.355, 4.432, 12.367], [1.718, 4.277, 9.746], [9.042, 3.619, 8.279], [3.614, 4.779, 5.796], [7.008, 1.477, 5.496], [5.674, 8.382, 12.882], [8.846, 6.849, 5.754], [2.589, 1.874, 10.104], [5.104, 2.563, 12.819], [8.65, 8.45, 7.905], [5.913, 5.393, 9.013], [3.649, 0.749, 9.655], [3.011, 3.831, 11.937], [9.038, 4.978, 10.911], [5.865, 1.972, 11.497], [6.154, 4.924, 10.553], [9.657, 8.102, 14.856], [7.114, 1.123, 12.039], [7.038, 2.917, 6.266], [7.701, 9.433, 10.206], [1.665, 5.462, 7.37], [7.476, 0.763, 14.725], [-0.142, 6.037, 24.327], [9.577, 9.322, 17.068], [2.074, 4.218, 20.03], [7.498, 7.778, 22.318], [4.777, 0.782, 22.513], [0.965, 9.455, 20.417], [7.542, 2.526, 24.272], [6.608, 6.077, 17.271], [-0.148, 2.537, 24.332], [7.263, 7.852, 20.301], [2.024, 7.703, 20.143], [0.41, 7.775, 16.518], [4.873, 6.363, 18.623], [-0.15, 9.539, 24.333], [6.25, 4.277, 23.9], [9.796, 5.946, 18.985], [8.617, 7.801, 18.898], [5.884, 0.563, 18.596], [0.881, 6.024, 20.348], [0.693, 7.792, 18.543], [7.498, 4.275, 22.314], [7.542, 9.523, 24.278], [4.777, 4.282, 22.51], [1.0, 7.788, 23.904], [10.027, 0.785, 22.516], [1.991, 0.818, 20.224], [2.248, 7.794, 22.317], [8.605, 2.462, 20.706], [8.615, 9.618, 20.668], [7.498, 0.774, 22.32], [4.777, 7.786, 22.512], [5.988, 8.194, 18.55], [4.605, 2.436, 18.76], [10.025, 7.787, 22.517], [3.662, 2.533, 22.799], [6.248, 7.778, 23.903], [6.028, 9.58, 20.63], [8.584, 6.038, 20.704], [0.998, 0.787, 23.907], [7.547, 6.022, 24.273], [8.913, 2.532, 22.801], [3.436, 2.524, 20.632], [5.101, 2.531, 24.327], [2.293, 9.539, 24.277], [5.539, 4.354, 18.665], [0.895, 2.601, 20.462], [7.1, 4.341, 20.224], [9.921, 9.625, 19.02], [9.906, 2.556, 19.031], [3.525, 8.025, 18.696], [3.429, 5.94, 20.259], [7.242, 0.841, 20.253], [2.248, 4.285, 22.314], [2.298, 6.037, 24.268], [2.296, 2.54, 24.276], [8.915, 6.031, 22.801], [4.004, 9.882, 14.308], [5.68, 4.702, 14.543], [0.542, 4.31, 18.549], [8.911, 9.534, 22.804], [6.247, 0.777, 23.904], [0.557, 0.802, 18.815], [5.104, 6.031, 24.324], [3.665, 6.034, 22.795], [8.504, 4.249, 18.852], [10.027, 4.282, 22.516], [9.902, 2.426, 17.0], [6.113, 6.192, 20.254], [1.003, 4.285, 23.902], [3.661, 9.535, 22.802], [5.1, 9.53, 24.33], [2.248, 0.791, 22.32], [5.536, 2.603, 16.879], [0.863, 9.825, 13.617], [1.178, 3.487, 16.318], [1.734, 6.33, 15.969], [7.734, 3.808, 16.038], [2.937, 3.491, 18.3], [10.006, 6.186, 10.403], [6.092, 4.417, 16.441], [7.805, 1.682, 16.617], [4.684, 9.612, 19.211], [3.11, 4.775, 14.477], [10.029, 7.736, 12.397], [1.902, 7.405, 10.736], [3.449, 9.546, 20.717], [4.154, 5.686, 16.74], [0.463, 3.662, 14.298], [3.419, 0.603, 18.742], [4.427, 4.318, 13.147], [7.74, 7.883, 16.728], [2.271, 10.368, 14.867], [6.1, 2.527, 20.237], [8.515, 0.855, 18.693], [7.44, 8.152, 11.842], [9.574, 6.381, 16.988]]}, "run_times": ["melt and quench of 2 cells with the learned potential PET-MAD, 64 runs (168 atoms): 2,312 to 5,656 s each on 4 vCPUs (AMD EPYC, Intel Xeon).", "r²SCAN relaxation in VASP, 128 runs (168 atoms): 1,260 to 5,704 s each on 16 vCPUs (AMD EPYC, Intel Xeon).", "HSE06 single point in VASP, 4 runs (168 atoms): 2,047 to 4,325 s each on 16 vCPUs (AMD EPYC)."]}